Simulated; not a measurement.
{"formula": "FeAsP", "space_group": "P2_1/c", "property": "phonon spectrum", "method": {"name": "harmonic phonons by finite displacements in r²SCAN", "program": "The DFT code for the forces and phonopy 4.13 for the interpolation, with our own scripts for the force constants and sums", "known_error": "In our tests of r²SCAN on insulators without moments, the highest optical frequency at Γ, without any longitudinal shift, was typically 1.3% from the measured one (91 crystals) and the entropy at 298 K 1.2% (62), with nine in ten within about 6 and 4%, but one soft polar mode was 30% too low."}, "notes": ["The force constants are from frozen waves at 8 distinct wavevectors, on a superlattice that is at least 11 Å across.", "The LO–TO splitting is from Born charges and ε∞ found by perturbation theory with r²SCAN.", "The optical frequencies at Γ are without the shift of the longitudinal modes.", "The sums over the modes are given whether or not the crystal survives to each temperature, and leave out anharmonicity and thermal expansion.", "An instability between the calculated wavevectors could be missed, as could a weak one to a uniform strain.", "The Debye temperature is that of a Debye spectrum with the same mean frequency, and can lie far from the usual one, which rests on the sound waves.", "The dispersion's lines are in the reciprocal axes of the conventional cell, and run from Γ up to the wave that doubles the primitive cell. A point with * is interpolated, which is least sure for the lowest branches, and can make a real mode imaginary. At ζ = 0 the longitudinal modes have their shift for that direction.", "Wavevectors q are in the reciprocal axes of the conventional cell.", "The remaining notes are on the crystal's structure and ground state.", "r²SCAN puts the magnetic metals Cr, Fe and Co too low in energy beside many of their compounds, so one that has been made can seem unstable, most of all where that element is among its competing phases."], "structure": {"cell": {"a": 5.595, "b": 5.799, "c": 5.807, "beta": 118.77}, "sites": [["Fe", "4e", 0.2399, 0.0064, 0.4917], ["As", "4e", 0.3353, 0.6311, 0.6659], ["P", "4e", 0.1592, 0.1372, 0.8147]], "relaxed_in": "r²SCAN", "starting_structure": "a calculated one from the Alexandria database"}, "values": {"has_imaginary_modes": false, "highest_frequency_cm-1": 455, "optical_frequencies_at_gamma_cm-1": [129, 131, 159, 176, 180, 198, 205, 213, 223, 247, 253, 254, 257, 272, 291, 299, 302, 311, 312, 331, 335, 337, 347, 352, 359, 361, 368, 370, 396, 404, 406, 411, 430], "highest_longitudinal_frequency_at_gamma_cm-1": 455, "frequencies_at_zone_boundary_cm-1": {"q = (0, 1/2, 0)": [107, 107, 136, 136, 165, 165, 176, 176, 200, 200, 213, 213, 227, 227, 249, 249, 270, 270, 280, 280, 316, 316, 333, 333, 340, 340, 370, 370, 373, 373, 397, 397, 411, 411, 429, 429], "q = (1/2, 0, 0)": [118, 120, 120, 121, 183, 187, 194, 195, 203, 210, 215, 233, 246, 255, 262, 262, 268, 285, 295, 304, 308, 309, 332, 333, 341, 342, 361, 362, 377, 380, 384, 394, 396, 412, 426, 443], "q = (1/2, 0, 1/2)": [118, 118, 121, 121, 186, 186, 192, 192, 207, 207, 219, 219, 259, 259, 268, 268, 274, 274, 301, 301, 307, 307, 320, 320, 336, 336, 370, 370, 382, 382, 386, 386, 418, 418, 421, 421], "q = (0, 0, 1/2)": [142, 142, 151, 151, 159, 159, 170, 170, 205, 205, 218, 218, 241, 241, 270, 270, 272, 272, 285, 285, 310, 310, 322, 322, 332, 332, 357, 357, 366, 366, 396, 396, 414, 414, 443, 443], "q = (0, 1/2, 1/2)": [149, 149, 162, 162, 170, 170, 178, 178, 180, 180, 239, 239, 243, 243, 264, 264, 271, 271, 296, 296, 304, 304, 324, 324, 324, 324, 354, 354, 378, 378, 392, 392, 419, 419, 427, 427], "q = (1/2, 1/2, 0)": [155, 155, 168, 168, 181, 181, 187, 187, 200, 200, 212, 212, 247, 247, 261, 261, 281, 281, 289, 289, 304, 304, 333, 333, 340, 340, 370, 370, 374, 374, 406, 406, 410, 410, 414, 414], "q = (1/2, 1/2, 1/2)": [157, 157, 168, 168, 179, 179, 180, 180, 207, 207, 210, 210, 246, 246, 270, 270, 279, 279, 293, 293, 294, 294, 328, 328, 348, 348, 361, 361, 385, 385, 396, 396, 411, 411, 417, 417]}, "dispersion_cm-1": {"(ζ, 0, 0)": {"ζ = 0": [0, 0, 0, 129, 131, 159, 176, 180, 198, 205, 213, 223, 253, 254, 257, 272, 272, 291, 302, 311, 312, 319, 331, 335, 337, 352, 359, 361, 367, 370, 373, 397, 404, 411, 430, 448], "ζ = 1/4*": [69, 72, 122, 133, 138, 177, 180, 180, 203, 204, 218, 225, 249, 253, 265, 269, 281, 284, 299, 302, 306, 316, 327, 333, 339, 357, 358, 361, 373, 375, 377, 395, 402, 410, 428, 446], "ζ = 1/2": [118, 120, 120, 121, 183, 187, 194, 195, 203, 210, 215, 233, 246, 255, 262, 262, 268, 285, 295, 304, 308, 309, 332, 333, 341, 342, 361, 362, 377, 380, 384, 394, 396, 412, 426, 443]}, "(0, ζ, 0)": {"ζ = 0": [0, 0, 0, 129, 131, 159, 176, 180, 201, 205, 213, 223, 247, 253, 254, 257, 285, 291, 299, 302, 311, 313, 331, 335, 337, 347, 352, 359, 361, 368, 377, 397, 404, 406, 430, 439], "ζ = 1/4*": [55, 76, 110, 142, 145, 148, 177, 181, 184, 208, 216, 220, 237, 239, 255, 257, 276, 279, 288, 292, 313, 318, 330, 336, 337, 342, 362, 367, 367, 371, 385, 402, 404, 407, 431, 434], "ζ = 1/2": [107, 107, 136, 136, 165, 165, 176, 176, 200, 200, 213, 213, 227, 227, 249, 249, 270, 270, 280, 280, 316, 316, 333, 333, 340, 340, 370, 370, 373, 373, 397, 397, 411, 411, 429, 429]}, "(0, 0, ζ)": {"ζ = 0": [0, 0, 0, 129, 131, 159, 176, 180, 198, 205, 213, 225, 247, 253, 254, 257, 272, 291, 302, 311, 312, 313, 331, 335, 337, 352, 354, 359, 361, 369, 370, 397, 404, 411, 430, 455], "ζ = 1/4*": [78, 86, 119, 144, 145, 163, 175, 177, 199, 207, 214, 223, 245, 250, 256, 258, 273, 278, 294, 299, 320, 320, 326, 326, 333, 337, 358, 358, 363, 368, 382, 399, 405, 416, 435, 451], "ζ = 1/2": [142, 142, 151, 151, 159, 159, 170, 170, 205, 205, 218, 218, 241, 241, 270, 270, 272, 272, 285, 285, 310, 310, 322, 322, 332, 332, 357, 357, 366, 366, 396, 396, 414, 414, 443, 443]}}, "density_of_states": {"bin_width_cm-1": 25, "percent_of_modes": [0, 0, 0, 1, 2, 5, 7, 9, 8, 5, 9, 8, 8, 9, 8, 8, 8, 4, 0]}, "mean_frequency_cm-1": 281, "mean_frequency_by_element_cm-1": {"Fe": 289, "As": 213, "P": 341}, "debye_temperature_of_the_mean_frequency_K": 539, "widest_gap_cm-1": 0, "zero_point_energy_meV_per_atom": 52.3, "vibrational_free_energy_meV_per_atom": {"50 K": 52, "100 K": 51, "200 K": 42, "298 K": 25, "600 K": -68, "1000 K": -249}, "vibrational_entropy_J_per_K_mol_atoms": {"50 K": 0.6, "100 K": 3.8, "200 K": 13.1, "298 K": 20.9, "600 K": 36.9, "1000 K": 49.3}, "isochoric_heat_capacity_J_per_K_mol_atoms": {"50 K": 1.9, "100 K": 8.6, "200 K": 17.8, "298 K": 21.2, "600 K": 23.9, "1000 K": 24.6}, "isochoric_specific_heat_at_298_K_J_per_g_K": 0.394, "mean_on_site_force_constant_N_per_m": {"Fe": 294, "As": 223, "P": 224}, "rms_displacement_along_one_axis_at_298_K_Å": {"Fe": 0.05, "As": 0.056, "P": 0.058}, "rms_displacement_along_one_axis_at_0_K_Å": {"Fe": 0.034, "As": 0.034, "P": 0.042}, "rms_displacement_by_axis_at_298_K_Å": {"Fe": {"a": 0.05, "b": 0.051, "c": 0.051}, "As": {"a": 0.061, "b": 0.055, "c": 0.054}, "P": {"a": 0.062, "b": 0.058, "c": 0.057}}}, "ground_state": {"method": "r²SCAN", "program": "dft", "energy_above_hull_meV_per_atom": 33, "magnetic_order": "none"}, "notes_on_the_results": {"notes": ["The zone's boundary is listed only where a wave doubles the cell. The softest mode there has 58% of its kinetic energy on As, 24% on Fe and 18% on P, and moves the atoms mostly along a. As moves furthest.", "The spectrum has no gap wider than 6 cm⁻¹.", "The remaining notes are on the crystal's structure and ground state.", "At its size, the gap in r²SCAN is typically 20 to 40% too narrow, by our tests, and can be under half the real one."]}, "run_times": {"this_property": ["r²SCAN single point, 82 runs: from 13 s (12 atoms, 384 k-points) to 2.5 min (24 atoms, 192 k-points) on 16 vCPUs, summing to 92 min.", "r²SCAN DFPT permittivity and Born charges with their ground state (12 atoms, 240 k-points, further k-points of its own for the field's response): 48 s on 16 vCPUs (Intel Xeon).", "phonopy, phonon spectrum and thermal properties from given force constants (12 atoms): 7 s on 4 vCPUs (Intel Xeon).", "phonopy, phonon density of states from given force constants (12 atoms): 3 s on 4 vCPUs (Intel Xeon).", "phonopy, phonon dispersion from given force constants (12 atoms): 1 s on 4 vCPUs (Intel Xeon).", "Together these used 25 vCPU-hours."]}}